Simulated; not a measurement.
{"formula": "YbPdGa", "space_group": "Pnma", "property": "surface energy and work function", "of": {"face": "(1 0 0)", "terminations": ["half a plane of Yb, with Yb at 0.25 Å beneath it as cut", "half a plane of Yb, with Ga at 1.04 Å beneath it as cut"]}, "method": {"name": "r²SCAN on a slab", "program": "dft", "known_error": "In our r²SCAN tests, work functions were 0.2 eV too low on average and up to 0.7 (37 faces of 16 crystals), and five elements' mean surface energies within 21% of measurement; compounds' are untested."}, "notes": ["The surface stress is rough: in our test on one face of a metal, it went from 0.8 to 1.9 N/m with the mesh and the thickness.", "The cut leaves half of one plane on each side, and a face that ends in a whole plane can have very different values.", "The cut breaks 17.9 Yb–Ga (3.09 to 3.23 Å), 13.4 Yb–Pd (2.93 to 3.12 Å), 8.9 Yb–Yb (3.57 to 3.67 Å) and 6.0 Pd–Ga (2.65 Å) bonds per nm², for the two new faces together.", "The slab's two sides differ, so its energy and stress are their means, and any pair of numbers is in the order of the terminations.", "The slab is bare and stoichiometric. A learned potential (PET-OMat) chose its cut and starting positions, from which r²SCAN relaxed it, with its middle held. A reconstruction may have been missed, and no other thickness was tried.", "The values leave out spin–orbit coupling.", "The remaining notes are on the crystal's structure and ground state.", "r²SCAN binds trivalent Yb too weakly, by about 0.6 eV for each Yb atom beyond its usual error, and divalent YbCl₂ by 0.4, in our tests against measurement. It also puts Yb's filled 4f levels too high, which narrows the gap of a compound of divalent Yb or closes it."], "caution": "The crystal's structure or ground state is in some doubt; see the notes after the results.", "values": {"mean_surface_energy_J_per_m2": 1.21, "work_function_eV": [2.66, 3.34], "mean_tensile_surface_stress_averaged_over_directions_N_per_m": 0.9, "outer_atoms_move_out_from_slab_middle_A": [{"Yb": -0.16}, {"Yb": -0.12}]}, "structure": {"cell": {"a": 6.927, "b": 4.399, "c": 7.635}, "sites": [["Yb", "4c", 0.0178, 0.25, 0.192], ["Pd", "4c", 0.2858, 0.25, 0.8955], ["Ga", "4c", 0.1676, 0.25, 0.5733]], "relaxed_in": "r²SCAN", "starting_structure": "a calculated one from the Materials Project", "slab": {"atoms": 48, "thickness_A": 13.9, "surface_cell": {"a": 4.4, "b": 15.27, "gamma": 90.0}}}, "ground_state": {"method": "r²SCAN", "program": "dft", "energy_above_hull_meV_per_atom": 0, "magnetic_order": "none"}, "notes_on_the_results": {"notes": ["Another cut of this face gives 1.2 J/m², as the mean of its two sides.", "Another cut of this face gives 1.21 J/m².", "The remaining notes are on the crystal's structure and ground state.", "Learned potentials relaxed some other structures of this formula and put them higher, and DFT didn't calculate them, so one may still be lower.", "Spin–orbit coupling takes the ground state's density of states at the Fermi level from 0.94 to 1.65 per eV per atom. So large a change may come from a sharp peak, and is then unreliable."]}, "run_times": {"this_property": ["The learned potential PET-OMat, first guess at the structure, which DFT may not use (12 atoms): 12 s on 4 vCPUs (AMD EPYC).", "The learned potential PET-OMat, screening and relaxations of candidate slabs, 4 runs (at most 112 atoms): from 35 s (1 face) to 4.0 min (14 faces) on 16 vCPUs (AMD EPYC), summing to 6.8 min.", "r²SCAN relaxation in a fixed cell, 7 runs (cell with vacuum): from 43 s (24 atoms, 54 k-points, 5 steps) to 3.8 min (48 atoms, 27 k-points, 4 steps) on 16 vCPUs (Intel Xeon), summing to 13 min.", "r²SCAN single point, 11 runs: from 30 s (12 atoms, 936 k-points) to 6.7 min (48 atoms, 52 k-points, cell with vacuum) on 16 vCPUs (Intel Xeon), summing to 19 min.", "Together these used 10 vCPU-hours.", "These runs were for 7 cuts of its faces together."]}}